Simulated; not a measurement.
{"formula": "GdTaO4", "space_group": "P2/c", "property": "electronic permittivity and Born charges", "method": {"name": "HSE06 perturbation theory, with the ions held, on the structure from r²SCAN, in its magnetic order", "program": "dft", "known_error": "In our tests of HSE06 on 15 magnetic insulators, beside four in which it gave no value or didn't finish, the electronic permittivity was typically 6% from the measured one, and no crystal's mean error was much over 10%, except in two compounds of Eu, whose values were 20 and 51% too high."}, "notes": ["The indices and the reflectance, at normal incidence, hold well below the gap and above the vibrations, and the polarisability is by Clausius and Mossotti's relation. A single permittivity is a mean over directions, and the single index and the reflectance follow from the mean electronic permittivity. The principal indices are listed lowest first, and the birefringence is their spread.", "Tensors have x along a and y in the plane of a and b, and a Born tensor is that of the atom at its site's listed position, with a row for each direction of the field. An element's sites are numbered in the structure's order.", "The structure's stability wasn't tested in HSE06.", "The values leave out spin–orbit coupling.", "The remaining notes are on the crystal's structure and ground state.", "In a wide-gap oxide of Ti, V, Nb, Ta, Mo or W, the gap in r²SCAN is typically 0 to 15% below the measured edge of absorption, by our tests.", "r²SCAN can choose the wrong magnetic order, or give one to a crystal that really has none."], "structure": {"cell": {"a": 5.167, "b": 5.514, "c": 5.356, "beta": 96.68}, "sites": [["Gd", "2e", 0, 0.2342, 0.25], ["Ta", "2f", 0.5, 0.6914, 0.25], ["O", "4g", 0.2534, 0.0876, 0.604], ["O", "4g", 0.2713, 0.437, 0.9921]], "relaxed_in": "r²SCAN", "starting_structure": "a calculated one from the Materials Project"}, "values": {"electronic_permittivity": 4.16, "refractive_index": 2.04, "principal_refractive_indices": [2.004, 2.013, 2.1], "birefringence": 0.096, "reflectance_below_the_gap": 0.117, "electronic_polarisability_Å3_per_formula_unit": 9.28, "electronic_permittivity_tensor": [[4.31, 0, 0.17], [0, 4.05, 0], [0.17, 0, 4.12]], "born_charges_e": [{"site": "Gd", "mean": 4.24, "tensor": [[4.62, 0, 0.16], [0, 3.93, 0], [0.17, 0, 4.16]]}, {"site": "Ta", "mean": 5.56, "tensor": [[5.76, 0, 0.43], [0, 5.5, 0], [0.52, 0, 5.43]]}, {"site": "O1", "mean": -2.47, "tensor": [[-2.62, -1.14, -0.88], [-1.16, -2.61, -0.29], [-0.95, -0.3, -2.18]]}, {"site": "O2", "mean": -2.43, "tensor": [[-2.57, 0.07, 0.58], [0, -2.11, -0.5], [0.6, -0.49, -2.62]]}]}, "ground_state": {"method": "r²SCAN", "program": "dft", "energy_above_hull_meV_per_atom": 0, "magnetic_order": "antiferromagnetic"}, "run_times": {"this_property": ["HSE06 single point (12 atoms, 3×3×3 k-mesh, spin-polarised): 71 s on 16 vCPUs (AMD EPYC).", "HSE06 DFPT permittivity and Born charges with their ground state, 2 runs (12 atoms, spin-polarised): 6.5 min (3×3×3 k-mesh) and 11 min (72 k-points) on 16 vCPUs (AMD EPYC).", "Together these used 4.9 vCPU-hours."]}}